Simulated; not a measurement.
{"formula": "Mg3Rh2PtZn3", "space_group": "P-62m", "property": "optical response and colour of a metal", "method": {"name": "r²SCAN", "program": "dft", "known_error": "In our tests on 21 metals, its reflectance near 633 nm missed the measured one by 4 percentage points in the median, but by 19 to 28 in copper, TiN and AuAl₂, and in an earlier test by 38 in VN."}, "notes": ["The spectrum is that of independent particles, without local fields or spin–orbit coupling. The free electrons' damping isn't calculated, but taken as 0.1 eV. The transitions between bands are smeared by 0.1 eV, and their lifetimes, which would smooth peaks and dips, are left out.", "A reflectance is a flat surface's at normal incidence, and the colour is that of its mirror reflection in daylight. They and ε are means over polarisations. The film is free-standing and has that mean ε, and the sunlight is AM1.5G. The sphere is far smaller than the wavelength, and a value for a range is a mean over photon energy.", "The lowest plasmon is taken as the first energy at which ε₁ rises through zero with an ε₂ under 2, or under 5 if that zero is sharp. The strongest peak of energy loss can lie far higher. Over 8 eV ε₁ often grazes zero, so the plasmon can be many eV wide, and another zero could have counted. Its energy hasn't been tested against measurement."], "values": {"unscreened_plasma_energy_of_free_electrons_eV": 5.05, "least_unscreened_plasma_energy_over_polarisations_eV": 4.95, "polarisation_of_plasmon_and_onset": "none, as they are those of the mean ε", "lowest_plasmon_eV": 10.72, "interband_onset_eV": null, "reflectance_percent": {"450 nm": 48, "550 nm": 52, "633 nm": 56, "650 nm": 57}, "permittivity_at_633_nm": {"ε1": -4.1, "ε2": 15}, "interband_ε2": {"0.5 eV": 56, "0.75 eV": 45, "1 eV": 39, "1.25 eV": 22, "1.5 eV": 17, "2 eV": 14, "3 eV": 12, "5 eV": 7.0}, "plasmonic_quality_−ε1/ε2_at_633_nm": 0.28, "colour_CIELAB": {"L*": 77, "a*": 1, "b*": 4, "C*": 4}, "sunlight_absorbed_by_an_opaque_piece_percent": 38, "daylight_through_a_10_nm_film_percent": 30, "width_of_hyperbolic_range_eV": 0.0, "absorption_of_a_small_sphere_in_water_um2_per_um3": {"400 to 700 nm": 19, "700 to 1350 nm": 5.6}, "mean_interband_ε2_from_800_to_2500_nm": 34}, "structure": {"cell": {"a": 7.369, "c": 2.914}, "sites": [["Mg", "3f", 0.2945, 0, 0], ["Rh", "2c", "1/3", "2/3", 0], ["Pt", "1b", 0, 0, 0.5], ["Zn", "3g", 0.6151, 0, 0.5]], "relaxed_in": "r²SCAN", "starting_structure": "a calculated one from the Alexandria database"}, "ground_state": {"method": "r²SCAN", "program": "dft", "energy_above_hull_meV_per_atom": 111, "magnetic_order": "none"}, "notes_on_the_results": {"notes": ["The free electrons' plasma energy is 5.05 eV (4.9 across c and 5.2 along c). With the transitions between bands, the lowest plasmon lies at 10.72 eV, where the mean ε₁ rises through zero and ε₂, with the free electrons' part, is 1.8.", "The mean ε₂ of the transitions between bands is already over 1 at 0.3 eV, the lowest energy that is looked at, so no onset is given. A clear window, in which it stays under 1 just above the plasmon, is looked for only where the plasmon lies under 5 eV.", "At 633 nm, depending on the polarisation, it reflects 58% across c and 51% along c, a contrast of 7 points.", "The absorption of a small sphere of it in water has no strong, clear peak between 0.5 and 5 eV, but rises to 81 μm² per μm³ by 5 eV. The sphere's plasmon needs ε₁ near −3.5 and a small ε₂.", "From 4.00 eV to 4.71 eV, ε₁ is negative for one polarisation and positive for another, and that is the widest of several such stretches. But to count as hyperbolic it has to be larger in size than ε₂ in both, and no such range is 0.05 eV wide. Within that stretch it comes nearest at 4.20 eV, where ε is −4.0 + 7.8i across c and 1.8 + 8.4i along c."]}, "run_times": {"this_property": ["r²SCAN single point with independent-particle optics (9 atoms, 540 k-points, 118 bands, k·p interpolation between the k-points): 3.0 min on 4 vCPUs (Intel Xeon)."]}}